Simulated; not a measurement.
{"formula": "LuPt2Si", "space_group": "Pnma", "property": "electric field gradients and quadrupole couplings", "method": {"name": "r²SCAN", "program": "dft", "known_error": "These runs use's own PAW data, which differ from the ground state's."}, "notes": ["The gradients are for atoms at rest. Vzz is the tensor's principal value of largest size. A coupling is the size of eQVzz/h, for the isotope's tabulated quadrupole moment Q (Stone, IAEA, INDC(NDS)-0833, 2021).", "Spin–orbit coupling is left out, which can move the gradients at and beside Lu and Pt. In our tests it moved some heavy elements' by next to nothing, and Bi's in Bi₂Se₃ by over half.", "We haven't compared a gradient at Pt with measurement, so the known error doesn't cover it."], "caution": "Some of these results are doubtful; see the notes after them.", "structure": {"cell": {"a": 7.169, "b": 6.93, "c": 5.421}, "sites": [["Lu", "4c", 0.0257, 0.25, 0.1352], ["Pt", "8d", 0.1833, 0.0503, 0.5912], ["Si", "4c", 0.3809, 0.25, 0.866]], "relaxed_in": "r²SCAN", "starting_structure": "a calculated one from the Materials Project"}, "values": {"sites": {"Lu": {"Vzz_1e21_V_per_m2": -10.5, "asymmetry": 0.42, "isotope": "175Lu", "quadrupole_coupling_size_MHz": 885, "highest_NQR_line_MHz": 186}, "Pt": {"Vzz_1e21_V_per_m2": -15.8, "asymmetry": 0.38, "Vzz_axis": "at 30° to its shortest bond (to Si)"}, "Si": {"Vzz_1e21_V_per_m2": 1.77, "asymmetry": 0.14}}}, "ground_state": {"method": "r²SCAN", "program": "dft", "energy_above_hull_meV_per_atom": 0, "magnetic_order": "none"}, "notes_on_the_results": {"notes": ["By Löwdin's projections in the DFT code, Pt's d orbitals hold 8.98 electrons, and dxy + dx²−y² − (dxz + dyz)/2 − dz² is +0.09, with z along the axis of Vzz. These counts move charge from anions to cations, so they compare only between sites with like neighbours, and to about 0.03 electron. A positive imbalance makes Vzz more positive, but uneven p orbitals, which aren't counted, often outweigh it.", "The gradient at Pt is what is left of large parts that cancel.", "At Lu and Si, a coarser mesh of k-points may change the gradient by up to a quarter, or by 0.04 × 10²¹ V/m² where it is small."]}, "run_times": {"this_property": ["r²SCAN single point with electric field gradients (16 atoms, 756 k-points): 4.8 min on 4 vCPUs (Intel Xeon).", "r²SCAN single point with electric field gradients on a coarser k-mesh as a check (16 atoms, 350 k-points): 36 s on 4 vCPUs (Intel Xeon).", "r²SCAN single point (16 atoms, 350 k-points): 25 s on 16 vCPUs (AMD EPYC).", "Together these used 28 vCPU-minutes."]}}